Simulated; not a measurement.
{"formula": "HfS2", "space_group": "R-3m", "property": "point defect", "of": {"defect": "Sc on Hf's site"}, "method": {"name": "r²SCAN+rVV10 supercell at one k-point, searched from several starting structures in PBEsol, corrected for its size, and set against HSE06's band edges", "program": "VASP 6.6.1, with our DFT code for the band edges and the permittivity, and pydefect 0.10.1 for the correction", "known_error": "Twenty-four acceptors' levels were 0.26 eV from measured ones on average, and mostly too deep; formation energies were 0.5 eV off for Schottky and Frenkel pairs, nearly all in halides, and a like calculation of neutral oxygen vacancies was 0.8 eV off."}, "notes": ["Charges from +1 to −1 were calculated, in a supercell of 48 atoms whose images lie 10.3 Å apart. There, at one mean-value k-point, away from Γ, VASP relaxed seven defect structures with PBEsol, and then, with r²SCAN+rVV10, the best at each charge that the defect held. A relaxation stops, often at its first step in the second functional, once it is predicted to gain under 4 meV more in the first or 8 meV in the second, and that gain is counted. One that runs out of steps may have up to 50 meV left. The size correction (after Kumagai and Oba) uses a static permittivity of 5 to 36 by axis.", "Where Sc has a partly filled d or f shell, its levels are less sure, since r²SCAN misplaces such a shell.", "Only the nearest neighbours are listed, so longer bonds may be left out.", "The remaining notes are on the crystal's structure and ground state.", "The gap in r²SCAN+rVV10 is typically 20 to 30% too narrow, by our tests."], "caution": "The crystal's structure or ground state is in some doubt; see the notes after the results.", "values": {"host_band_gap_eV": 1.78, "stable_charges": [0, -1], "transition_levels": [{"charges": "0/-1", "above_valence_band_eV": 0.03, "below_conduction_band_eV": 1.75, "kind": "shallow acceptor"}], "formation_energy_with_fermi_level_at_valence_band_top_eV": {"+1": 1.74, "0": 1.32, "-1": 1.35}, "formation_energy_with_fermi_level_in_mid_gap_eV": 0.47, "growth_for_these_energies": {"favours_the_defect": "most", "chemical_potentials_from_elements_at_0_K_eV": {"Sc": -5.27, "Hf": -5.05}, "in_equilibrium_with": ["solid HfS₃ from the Materials Project", "solid Sc₂S₃ from the Materials Project"]}}, "structure": {"cell": {"a": 3.633, "c": 18.021}, "sites": [["Hf", "3a", 0, 0, 0], ["S", "6c", 0, 0, 0.2536]], "relaxed_in": "r²SCAN+rVV10", "starting_structure": "a calculated one from the Alexandria database"}, "ground_state": {"method": "r²SCAN+rVV10", "program": "our DFT code", "energy_above_hull_meV_per_atom": 7, "magnetic_order": "none"}, "notes_on_the_results": {"notes": ["Aligned by the mean electrostatic potential, HSE06's valence-band top lies 0.31 eV below r²SCAN+rVV10's, and its conduction-band bottom 0.18 eV above r²SCAN+rVV10's, whose gap is 1.28 eV with the supercell's settings. These values leave out spin–orbit coupling, which hardly changes the ground state's gap. Unless it is said below, a deep level stays put while those edges move, so its depth changes by that edge's shift.", "The level (0/−1) is shallow: no deeper state of its hole was found by a search that began in PBEsol, and a hydrogen-like model with a calculated band mass of 0.79 free-electron masses binds it by roughly 0.031 eV. No positive state was found to be stable in the gap (though the crossing (+1/−1) lies only 0.19 eV inside the valence band).", "At a charge of −1, it has 6 S at 2.57 Å, where Hf had 6 S at 2.54 Å.", "At a charge of +1 it or the atoms near it can rearrange, but the best such structure that was found misses being stable by 0.41 eV where it comes nearest: it has 6 S at 2.43 to 2.61 Å, where Hf had 6 S at 2.54 Å, and lies 0.4 Å off the site.", "With the Fermi level less than 0.42 eV below the conduction-band bottom its energy is below zero, so it would form until it had pushed the Fermi level back.", "The remaining notes are on the crystal's structure and ground state.", "The crystal lies 7 meV per atom above another structure of this formula, in space group P-3m1."]}, "run_times": {"this_property": ["Our DFT code, r²SCAN single point, 2 runs (3 atoms): 3 s (196 k-points) and 4 s (500 k-points) on 4 vCPUs (AMD EPYC).", "Our DFT code, r²SCAN single point with band energies, 3 runs (3 atoms): from 5 s (196 k-points, bands at 16 k-points) to 6 s (196 k-points, bands at 99 k-points) on 4 vCPUs (AMD EPYC), summing to 16 s.", "Our DFT code, HSE06 single point with band energies (3 atoms, 256 k-points, bands at 3 k-points): 31 s on 16 vCPUs (AMD EPYC).", "Our DFT code, r²SCAN DFPT Γ-point phonons, permittivity and Born charges with their ground state (3 atoms, 242 k-points, further k-points of its own for the field's response): 21 s on 4 vCPUs (AMD EPYC).", "pydefect, finite-size charge corrections, 10 runs: 2 to 3 s each on 4 vCPUs, summing to 21 s.", "Its runs, timed or not, include those on the perfect crystal, and any on an element, but not those behind its hull of competing phases."]}}